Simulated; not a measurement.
{"formula": "CaRh2Al3", "space_group": "Cmcm", "property": "optical response and colour of a metal", "method": {"name": "r²SCAN", "program": "dft", "known_error": "In our tests on 21 metals, its reflectance near 633 nm missed the measured one by 4 percentage points in the median, but by 19 to 28 in copper, TiN and AuAl₂, and in an earlier test by 38 in VN."}, "notes": ["The spectrum is that of independent particles, without local fields or spin–orbit coupling. The free electrons' damping isn't calculated, but taken as 0.1 eV. The transitions between bands are smeared by 0.1 eV, and their lifetimes, which would smooth peaks and dips, are left out.", "A reflectance is a flat surface's at normal incidence, and the colour is that of its mirror reflection in daylight. They and ε are means over polarisations. The film is free-standing and has that mean ε, and the sunlight is AM1.5G. The sphere is far smaller than the wavelength, and a value for a range is a mean over photon energy.", "The lowest plasmon is taken as the first energy at which ε₁ rises through zero with an ε₂ under 2, or under 5 if that zero is sharp. The strongest peak of energy loss can lie far higher. Over 8 eV ε₁ often grazes zero, so the plasmon can be many eV wide, and another zero could have counted. Its energy hasn't been tested against measurement."], "values": {"unscreened_plasma_energy_of_free_electrons_eV": 3.73, "least_unscreened_plasma_energy_over_polarisations_eV": 3.18, "polarisation_of_plasmon_and_onset": "along b", "lowest_plasmon_eV": 15.5, "interband_onset_eV": null, "reflectance_percent": {"450 nm": 39, "550 nm": 54, "633 nm": 58, "650 nm": 58}, "permittivity_at_633_nm": {"ε1": -5.2, "ε2": 12}, "interband_ε2": {"0.5 eV": 80, "0.75 eV": 64, "1 eV": 36, "1.25 eV": 19, "1.5 eV": 13, "2 eV": 12, "3 eV": 6.8, "5 eV": 7.2}, "plasmonic_quality_−ε1/ε2_at_633_nm": 0.43, "colour_CIELAB": {"L*": 78, "a*": -1, "b*": 14, "C*": 14}, "sunlight_absorbed_by_an_opaque_piece_percent": 40, "daylight_through_a_10_nm_film_percent": 41, "width_of_hyperbolic_range_eV": 0.0, "absorption_of_a_small_sphere_in_water_um2_per_um3": {"400 to 700 nm": 26, "700 to 1350 nm": 7.0}, "mean_interband_ε2_from_800_to_2500_nm": 40}, "structure": {"cell": {"a": 9.858, "b": 7.878, "c": 5.587}, "sites": [["Ca", "4c", 0, 0.1474, 0.25], ["Rh", "8e", 0.2934, 0, 0], ["Al", "4c", 0, 0.5435, 0.25], ["Al", "8g", 0.1954, 0.7747, 0.25]], "relaxed_in": "r²SCAN", "starting_structure": "a calculated one from the Alexandria database"}, "ground_state": {"method": "r²SCAN", "program": "dft", "energy_above_hull_meV_per_atom": 58, "magnetic_order": "none"}, "notes_on_the_results": {"notes": ["The free electrons' plasma energy is 3.73 eV (3.8 along a, 4.2 along b and 3.2 along c). The plasmon is given for light polarised along b, where the crystal conducts best. That polarisation's ε₁ first rises through zero at 3.98 eV, but with an ε₂ of 5.7 that is too damped to count as a plasmon. The lowest zero that is sharp, or has little loss, is the plasmon at 15.50 eV.", "For light polarised along b, the ε₂ of the transitions between bands is already over 1 at 0.3 eV, the lowest energy that is looked at, so no onset is given. A clear window, in which it stays under 1 just above the plasmon, is looked for only where the plasmon lies under 5 eV.", "At 633 nm, by axis, ε is −2.2 + 15i along a, −14 + 9.1i along b and 0.29 + 12i along c. Depending on the polarisation, it reflects 52% along a, 76% along b and 45% along c, a contrast of 31 points.", "The absorption of a small sphere of it in water has no strong, clear peak between 0.5 and 5 eV, but rises to 60 μm² per μm³ by 5 eV. The sphere's plasmon needs ε₁ near −3.5 and a small ε₂.", "From 2.37 eV to 3.97 eV, ε₁ is negative for one polarisation and positive for another, and that is the widest of several such stretches. But to count as hyperbolic it has to be larger in size than ε₂ in both, and no such range is 0.05 eV wide. Within that stretch it comes nearest at 2.66 eV, where ε is −3.4 + 7.9i along a, −3.7 + 6.1i along b and 3.3 + 5.4i along c."]}, "run_times": {"this_property": ["r²SCAN single point with independent-particle optics (12 atoms, 288 k-points, 144-point k-mesh for the optics, 149 bands, k·p interpolation between the k-points): 1.9 min on 4 vCPUs (AMD EPYC)."]}}